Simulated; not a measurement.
{"formula": "C28H32Cl2MnN8O2", "space_group": "P-1", "property": "Bader charges", "method": {"name": "r²SCAN+rVV10, with Bader's analysis of the density", "program": "our DFT code", "known_error": "In our tests on over 100 crystals, our DFT code's and VASP's mean charges of an element differed by 0.01 e in the median, and by about 0.3 e at most, in perchlorates, where our DFT code's match a calculation with all the electrons."}, "notes": ["Sites are numbered by element in the order of the structure's list, and are given only where an element's atoms differ by 0.05 e or more.", "A Bader charge is not an oxidation state: in a salt it's usually smaller, and in an alloy it also counts how the atoms share the space.", "Our own script averages the atoms' charges, and gives any maximum of the density on a bond between two like atoms of a non-metal or metalloid to those atoms.", "The remaining notes are on the crystal's structure and ground state.", "Without a U, the gap in r²SCAN+rVV10 of a compound with moments on an open d shell can be several times too narrow.", "r²SCAN+rVV10 can choose the wrong magnetic order, or give one to a crystal that really has none."], "caution": "The crystal's structure or ground state is in some doubt; see the notes after the results.", "values": {"mean_charges_e": {"N": -1.33, "H": 0.16, "Mn": 1.55, "C": 0.29, "O": -1.27, "Cl": -0.79}, "charges_of_unlike_sites_e": {"H1": 0.11, "H2": 0.07, "H3": 0.14, "H4": 0.1, "H5": 0.05, "H6": 0.09, "H7": 0.61, "H8": 0.07, "H9": 0.16, "H10": 0.06, "H11": 0.61, "H12": 0.08, "H13": 0.16, "H14": 0.05, "H15": 0.03, "H16": 0.09, "C1": 0.37, "C2": 1.04, "C3": -0.03, "C4": 0.43, "C5": 0.34, "C6": -0.05, "C7": -0.04, "C8": 1.02, "C9": 0.44, "C10": 0.33, "C11": 0.37, "C12": -0.03, "C13": -0.05, "C14": -0.03}, "mean_basin_volumes_Å3": {"N": 12.4, "H": 5.7, "Mn": 10.4, "C": 9.9, "O": 18.6, "Cl": 37.3}}, "structure": {"cell": {"a": 8.609, "b": 9.056, "c": 9.63, "alpha": 91.81, "beta": 71.74, "gamma": 96.16}, "sites": [["N", "2i", 0.0592, 0.7672, 0.9505], ["N", "2i", 0.1158, 0.0559, 0.764], ["N", "2i", 0.1404, 0.1322, 0.5422], ["N", "2i", 0.205, 0.5815, 0.8597], ["H", "2i", -0.043, 0.5366, 0.2447], ["H", "2i", -0.0248, 0.8612, 0.6188], ["H", "2i", 0.0434, 0.7925, 0.2694], ["H", "2i", 0.1432, 0.3041, 0.1275], ["H", "2i", 0.2308, 0.2183, 0.3331], ["H", "2i", 0.1957, 0.7248, 0.4199], ["H", "2i", 0.2842, -0.0073, 0.0974], ["H", "2i", 0.2954, 0.3752, 0.8504], ["H", "2i", 0.2934, 0.7534, 0.9828], ["H", "2i", 0.2881, 0.4796, 0.3534], ["H", "2i", 0.3414, 0.0907, 0.9603], ["H", "2i", 0.3089, 0.9141, 0.7005], ["H", "2i", 0.3353, 0.0045, 0.42], ["H", "2i", 0.4278, 0.5304, 0.8725], ["H", "2i", 0.4433, 0.7329, 0.6377], ["H", "2i", 0.4218, 0.2584, 0.6294], ["Mn", "1a", 0, 0, 0], ["C", "2i", 0.0641, 0.5571, 0.821], ["C", "2i", 0.0583, 0.1418, 0.6864], ["C", "2i", 0.0546, 0.3593, 0.4625], ["C", "2i", 0.0253, 0.3274, 0.1216], ["C", "2i", 0.1135, 0.209, 0.4205], ["C", "2i", 0.1085, 0.6273, 0.4557], ["C", "2i", 0.1615, 0.4878, 0.418], ["C", "2i", 0.1983, 0.709, 0.9369], ["C", "2i", 0.2395, -0.0115, 0.6649], ["C", "2i", 0.2561, 0.0341, 0.5264], ["C", "2i", 0.3409, 0.4894, 0.8146], ["C", "2i", 0.4215, 0.4949, 0.6512], ["C", "2i", 0.4677, 0.6303, 0.5773], ["C", "2i", 0.4542, 0.3642, 0.5725], ["O", "2i", 0.2413, 0.0568, 1.0403], ["Cl", "2i", 0.4176, 0.8522, 0.1817]], "relaxed_in": "r²SCAN+rVV10", "starting_structure": "a measured one from the Crystallography Open Database"}, "ground_state": {"method": "r²SCAN+rVV10", "program": "our DFT code", "energy_above_hull_meV_per_atom": 181, "magnetic_order": "ferromagnetic", "kind_of_order_is_decided_in_this_method": false}, "notes_on_the_results": {"notes": ["The basins leave out 4% of the cell, where the density is under 0.001 electrons per bohr³.", "The remaining notes are on the crystal's structure and ground state.", "The crystal's relaxation moved far from the starting structure.", "Its volume ends 11% smaller and its cell's c ends 10% shorter than in the measured structure from which it began. The calculation leaves out thermal and zero-point expansion.", "The magnetic order is undecided, since the lowest states are too close to rank with confidence. The spins lie 8.6 Å or more apart and hardly couple, so they would be paramagnetic at all but the lowest temperatures."]}, "run_times": {"this_property": ["Our DFT code, r²SCAN+rVV10 single point with Bader charges (73 atoms, 64 k-points, spin-polarised): 2.4 min on 16 vCPUs (AMD EPYC)."]}}